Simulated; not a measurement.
{"material": "amorphous Mg₀.₇Y₀.₃O₁.₁₅ on 4H-SiC", "family": "amorphous insulators on GaN and silicon carbide", "design": {"channel": "4H-SiC", "host": "Mg", "guest": "Y", "share": 0.3, "nitrogen": 0}, "what": "one cell of amorphous Mg₀.₇Y₀.₃O₁.₁₅", "formula": "Mg38Y16O62", "method": "Quenched from the melt with the learned potential PET-MAD, which also gave the vibrations, and relaxed with its cell in r²SCAN (our DFT code). The gap with vibrations is from one snapshot, so its difference from the gap at rest is noisy. A gap is at Γ. It passes over one filled level for every 20 anions, and up to as many empty ones that are spread over fewer than ten atoms. The optical permittivity is from r²SCAN in VASP.", "check_against_measurements": {"summary": "Barriers for holes were compared with 18 photoemission values from three groups, mostly of simple oxides on GaN. A change of insulator within one group's values was 0.63 eV off, against 1.03 eV for predicting no change, but among the metal oxides alone it was hardly better than predicting no change. Barriers for electrons failed the same check (1.6 eV off, no better than no change), and oxynitrides, the interface's own dipole and the other properties are unchecked.", "properties": {"barrier for holes": {"bar": "missed, with an error in a change of 0.63 eV, where 0.5 was allowed and predicting no change gives 1.03", "least_change_taken_as_resolved": "0.65 eV"}}, "failed": {"barrier for electrons": "an error in a change of 1.63 eV, against a bar of 0.50 and 1.60 for predicting no change"}}, "known_limit": "Against 12 measured cases on GaN and SiC, ten of this method's conduction edges were within about 0.8 eV, as often high as low. MgO's was about 3 eV too low, and that of an oxide of Al and Ti 1.5 eV too high. So a change in the barrier for electrons between insulators was no better than predicting none.", "caveats": ["By our own rule, a cell is partly crystallised if its cations' strongest Bragg peak is over half a perfect crystal's. Glassy ones have 0.15 to 0.4 of it, and some lie between.", "The hybrid's gaps of these glasses can miss those of real films by about 2 eV either way. Silica's is 9.9 eV against a measured 8.9 (Afanas'ev and Stesmans, 2000), and MgO's barriers on GaN are 2.3 eV for holes and 0.1 for electrons, against a measured 1.2 and 2.8 (Supardan and colleagues, 2019)."], "quench_ps": 13.8, "partly_crystallised": false, "density_g_cm3": 3.644, "optical_permittivity_zz": 3.182, "gap_ev": {"r2scan": 3.574, "hse06": 4.541, "dielectric_dependent_pbe0": 5.857, "dielectric_dependent_pbe0_with_vibrations": 5.444}, "cations": {"Mg": {"anions_around": 4.368, "median_bond_angstrom": 2.012}, "Y": {"anions_around": 6.25, "median_bond_angstrom": 2.285}}, "largest_force_left_ev_angstrom": 0.039, "structure_from_learned_potential": {"lattice_angstrom": [[11.514, 0.0, 0.0], [0.0, 11.514, 0.0], [0.0, 0.0, 11.514]], "sites_fractional": [["O", 0.8233, 0.7945, 0.4632], ["O", 0.5464, 0.6286, 0.7474], ["O", 0.0191, 0.1371, 0.2163], ["O", 0.6054, 0.9346, 0.1697], ["O", 0.8946, 0.1445, 0.8809], ["O", 0.0476, 0.1588, 0.6983], ["Y", 0.9561, 0.9694, 0.2931], ["Mg", 0.2414, 0.401, 0.8154], ["Y", 0.2037, 0.088, 0.1944], ["Y", 0.5984, 0.0135, 0.6626], ["O", 0.7805, 0.0381, 0.2954], ["O", 0.2098, 0.748, 0.8425], ["O", 0.3524, 0.5292, 0.8718], ["O", 0.1061, 0.2545, 0.4785], ["Mg", 0.4936, 0.7629, 0.6499], ["O", 0.4266, 0.8398, 0.9951], ["Mg", 0.7477, 0.0177, 0.1212], ["Mg", 0.8428, 0.9804, 0.8557], ["Y", 0.7308, 0.6929, 0.7879], ["Y", 0.2835, 0.4311, 0.287], ["O", 0.2592, 0.5076, 0.0933], ["Mg", 0.0607, 0.5795, 0.3657], ["Y", 0.8565, 0.184, 0.6863], ["Mg", 0.3483, 0.042, 0.7142], ["Mg", 0.93, 0.5527, 0.675], ["Y", 0.5566, 0.2947, 0.4918], ["Mg", 0.4103, 0.5318, 0.712], ["O", 0.0221, 0.6712, 0.974], ["O", 0.9203, 0.0552, 0.4743], ["Mg", 0.7226, 0.2751, 0.2132], ["Mg", 0.3646, 0.6801, 0.452], ["Mg", 0.4438, 0.9484, 0.1421], ["Y", 0.3576, 0.974, 0.445], ["O", 0.7481, 0.2539, 0.5343], ["Y", 0.826, 0.4338, 0.4736], ["Y", 0.5102, 0.2606, 0.787], ["Mg", 0.0307, 0.2669, 0.3315], ["O", 0.2385, 0.5717, 0.4028], ["O", 0.9487, 0.3793, 0.0577], ["O", 0.6068, 0.2079, 0.32], ["Mg", 0.0618, 0.0877, 0.8563], ["O", 0.1644, 0.9898, 0.3666], ["Mg", 0.7199, 0.1824, 0.9366], ["O", 0.4188, 0.0562, 0.2856], ["O", 0.8602, 0.8544, 0.158], ["Mg", 0.6936, 0.7934, 0.1231], ["Y", 0.4217, 0.407, 0.034], ["O", 0.7588, 0.5439, 0.634], ["O", 0.0301, 0.7583, 0.3494], ["Mg", 0.0704, 0.3154, 0.6328], ["Mg", 0.8584, 0.7182, 0.3096], ["Mg", 0.9513, 0.5132, 0.9467], ["Mg", 0.271, 0.2588, 0.5316], ["O", 0.321, 0.6489, 0.6205], ["O", 0.8923, 0.5527, 0.3331], ["O", 0.7022, 0.2527, 0.7767], ["O", 0.5321, 0.6877, 0.4989], ["Mg", 0.7978, 0.9466, 0.5211], ["O", 0.1184, 0.178, 0.999], ["O", 0.2724, 0.0946, 0.571], ["Mg", 0.9425, 0.1982, 0.0471], ["Mg", 0.1898, 0.6016, 0.9452], ["O", 0.6621, 0.7508, 0.9586], ["O", 0.5497, 0.5507, 0.053], ["O", 0.3341, 0.8115, 0.3548], ["O", 0.0314, 0.5775, 0.5426], ["Mg", 0.8047, 0.1658, 0.4023], ["Mg", 0.7552, 0.4116, 0.7455], ["Y", 0.6083, 0.5322, 0.2511], ["O", 0.6178, 0.9496, 0.4744], ["O", 0.6846, 0.7065, 0.2691], ["O", 0.2264, 0.3921, 0.6482], ["O", 0.6429, 0.4632, 0.4301], ["Mg", 0.6012, 0.5498, 0.5756], ["O", 0.2287, 0.0277, 0.8345], ["Mg", 0.6068, 0.0316, 0.3154], ["O", 0.107, 0.4578, 0.8922], ["Mg", 0.6499, 0.7825, 0.4199], ["O", 0.4909, 0.1643, 0.6138], ["O", 0.3852, 0.8929, 0.6313], ["Mg", 0.2836, 0.1469, 0.9463], ["O", 0.998, 0.9176, 0.9034], ["O", 0.7079, 0.0061, 0.9506], ["O", 0.9164, 0.3801, 0.6648], ["Y", 0.2405, 0.8926, 0.9664], ["O", 0.7809, 0.181, 0.0932], ["Mg", 0.4392, 0.231, 0.266], ["O", 0.6069, 0.8467, 0.7483], ["O", 0.9117, 0.7132, 0.7225], ["Mg", 0.9903, 0.8205, 0.0525], ["O", 0.0863, 0.416, 0.2604], ["Mg", 0.0368, 0.7768, 0.8144], ["O", 0.1327, 0.89, 0.1368], ["O", 0.4903, 0.0631, 0.8204], ["O", 0.5846, 0.3187, 0.963], ["O", 0.7915, 0.5143, 0.8778], ["O", 0.5159, 0.4116, 0.6504], ["Mg", 0.1969, 0.5421, 0.5666], ["Mg", 0.1767, 0.8257, 0.297], ["Mg", 0.9035, 0.4355, 0.2116], ["Mg", 0.6874, 0.4531, 0.0021], ["O", 0.7899, 0.0034, 0.6842], ["Mg", 0.5695, 0.9221, 0.9084], ["O", 0.3747, 0.305, 0.4114], ["O", 0.097, 0.8541, 0.6223], ["Y", 0.1341, 0.3617, 0.0667], ["O", 0.8631, 0.3062, 0.3264], ["O", 0.4648, 0.4074, 0.2223], ["Y", 0.0941, 0.0408, 0.5547], ["Y", 0.485, 0.672, 0.9314], ["Mg", 0.2466, 0.7942, 0.6795], ["O", 0.736, 0.4367, 0.163], ["O", 0.3251, 0.0362, 0.0624], ["Mg", 0.9802, 0.7515, 0.5406], ["O", 0.2851, 0.2649, 0.1692], ["O", 0.3423, 0.2897, 0.8884]]}, "structure_after_r2scan": {"lattice_angstrom": [[11.534, 0.201, -0.211], [0.201, 11.609, 0.075], [-0.211, 0.075, 11.367]], "sites_fractional": [["O", 0.8185, 0.7962, 0.4662], ["O", 0.5507, 0.6401, 0.747], ["O", 0.0189, 0.1343, 0.2186], ["O", 0.6036, 0.9424, 0.1676], ["O", 0.8944, 0.1464, 0.885], ["O", 0.0498, 0.1549, 0.6994], ["Y", 0.9641, 0.9661, 0.2948], ["Mg", 0.242, 0.4118, 0.8125], ["Y", 0.2058, 0.0878, 0.2018], ["Y", 0.6097, 0.0327, 0.6635], ["O", 0.7764, 0.0275, 0.3143], ["O", 0.2031, 0.7418, 0.8511], ["O", 0.3635, 0.5239, 0.8654], ["O", 0.1222, 0.2382, 0.4753], ["Mg", 0.51, 0.7763, 0.6463], ["O", 0.4235, 0.8406, 0.9954], ["Mg", 0.7476, 0.0174, 0.1261], ["Mg", 0.8432, 0.9868, 0.8531], ["Y", 0.7361, 0.6946, 0.7922], ["Y", 0.2808, 0.4329, 0.2823], ["O", 0.2531, 0.5037, 0.0863], ["Mg", 0.0577, 0.5841, 0.3641], ["Y", 0.86, 0.1978, 0.6902], ["Mg", 0.3462, 0.0195, 0.7255], ["Mg", 0.9366, 0.5429, 0.6787], ["Y", 0.5631, 0.3043, 0.4867], ["Mg", 0.4239, 0.5359, 0.7102], ["O", 0.0095, 0.6594, 1.0], ["O", 0.9338, 0.0523, 0.4713], ["Mg", 0.719, 0.2807, 0.2115], ["Mg", 0.3629, 0.6771, 0.4518], ["Mg", 0.4411, 0.9434, 0.1457], ["Y", 0.3671, 0.9632, 0.4476], ["O", 0.7505, 0.2535, 0.5292], ["Y", 0.8303, 0.4347, 0.4724], ["Y", 0.4996, 0.2588, 0.7884], ["Mg", 0.0355, 0.2649, 0.3314], ["O", 0.2347, 0.5754, 0.3949], ["O", 0.9452, 0.3758, 0.0548], ["O", 0.6056, 0.211, 0.315], ["Mg", 0.0599, 0.0879, 0.8603], ["O", 0.1684, 0.9804, 0.3715], ["Mg", 0.7215, 0.1844, 0.9378], ["O", 0.416, 0.0574, 0.29], ["O", 0.8557, 0.8601, 0.1575], ["Mg", 0.6915, 0.8, 0.1221], ["Y", 0.4203, 0.4113, 0.031], ["O", 0.7628, 0.5438, 0.634], ["O", 0.0272, 0.7625, 0.3515], ["Mg", 0.0828, 0.3037, 0.6257], ["Mg", 0.8544, 0.7225, 0.3101], ["Mg", 0.9412, 0.513, 0.9475], ["Mg", 0.2906, 0.2458, 0.5337], ["O", 0.3172, 0.6351, 0.6154], ["O", 0.892, 0.5562, 0.3308], ["O", 0.694, 0.2484, 0.773], ["O", 0.5319, 0.6956, 0.4959], ["Mg", 0.8003, 0.9551, 0.5079], ["O", 0.1169, 0.1753, 0.0028], ["O", 0.2862, 0.0825, 0.5749], ["Mg", 0.9419, 0.1966, 0.0545], ["Mg", 0.1688, 0.6036, 0.9551], ["O", 0.6568, 0.7555, 0.9587], ["O", 0.5462, 0.5532, 0.0513], ["O", 0.3411, 0.8071, 0.3463], ["O", 0.0345, 0.5772, 0.5436], ["Mg", 0.8146, 0.1668, 0.4003], ["Mg", 0.7086, 0.4203, 0.7436], ["Y", 0.604, 0.5406, 0.2466], ["O", 0.5994, 0.9516, 0.4776], ["O", 0.6807, 0.7114, 0.2673], ["O", 0.2347, 0.3817, 0.645], ["O", 0.6436, 0.4691, 0.4263], ["Mg", 0.6081, 0.5592, 0.5666], ["O", 0.2246, 0.0226, 0.8384], ["Mg", 0.6026, 0.0376, 0.3169], ["O", 0.0987, 0.4637, 0.8815], ["Mg", 0.6468, 0.789, 0.4174], ["O", 0.4932, 0.183, 0.6095], ["O", 0.3737, 0.8742, 0.6391], ["Mg", 0.2794, 0.1441, 0.9482], ["O", 0.9977, 0.9158, 0.9029], ["O", 0.7103, 0.0094, 0.9483], ["O", 0.9301, 0.3754, 0.6449], ["Y", 0.2319, 0.8889, 0.9738], ["O", 0.781, 0.1786, 0.1002], ["Mg", 0.4358, 0.2319, 0.2671], ["O", 0.6219, 0.8592, 0.7414], ["O", 0.9154, 0.7034, 0.7289], ["Mg", 0.9849, 0.8162, 0.0544], ["O", 0.0857, 0.4129, 0.258], ["Mg", 0.0382, 0.7935, 0.7933], ["O", 0.1262, 0.8864, 0.1404], ["O", 0.4886, 0.0637, 0.8166], ["O", 0.585, 0.3213, 0.9611], ["O", 0.7785, 0.5118, 0.8771], ["O", 0.5411, 0.4215, 0.6586], ["Mg", 0.1995, 0.5307, 0.56], ["Mg", 0.178, 0.8197, 0.2992], ["Mg", 0.9042, 0.4371, 0.21], ["Mg", 0.6829, 0.454, 0.0028], ["O", 0.7987, 0.0153, 0.6758], ["Mg", 0.5752, 0.9219, 0.9072], ["O", 0.3777, 0.3114, 0.4112], ["O", 0.0933, 0.8465, 0.6307], ["Y", 0.132, 0.3581, 0.06], ["O", 0.8674, 0.3068, 0.3264], ["O", 0.4637, 0.4128, 0.2217], ["Y", 0.1039, 0.037, 0.559], ["Y", 0.4814, 0.6765, 0.9281], ["Mg", 0.2463, 0.7742, 0.6834], ["O", 0.7337, 0.4404, 0.1654], ["O", 0.3169, 0.0305, 0.0678], ["Mg", 0.9773, 0.7472, 0.5428], ["O", 0.2827, 0.2631, 0.1719], ["O", 0.334, 0.2889, 0.8949]]}, "run_times": ["r²SCAN and HSE06 on the channel's crystal in our DFT code (8 atoms): 8 s on 16 vCPUs (Intel Xeon).", "melt, quench and vibrations of the glass with PET-MAD, 6 runs (116 atoms): 1,567 to 2,259 s each on 4 vCPUs (AMD EPYC).", "r²SCAN relaxation of the glass in our DFT code, 6 runs (116 atoms): 139 to 597 s each on 16 vCPUs (AMD EPYC, Intel Xeon).", "levels of the glass in our DFT code, once with HSE06 and twice with dielectric-dependent PBE0, 6 runs (116 atoms): 293 to 658 s each on 16 vCPUs (AMD EPYC, Intel Xeon).", "melt and quench of the insulator on the channel with PET-MAD, 10 runs (294 atoms): 910 to 2,011 s each on 16 vCPUs (AMD EPYC, Intel Xeon).", "r²SCAN relaxation of the stack in our DFT code, 10 runs (390 atoms): 191 to 438 s each on 16 vCPUs (AMD EPYC, Intel Xeon)."]}